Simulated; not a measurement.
{"film": "amorphous In–Ga–Zn oxide (In:Ga:Zn = 1:4:1)", "defect": "an oxygen vacancy", "method": "Plane-wave PAW DFT in VASP 6.6.1, with the potentials In_d, Ga_d_GW, Zn, O and H, at 450 eV, in a periodic amorphous cell of about 72 metal atoms, made self-consistent at the one k-point (¼, ¼, ¼). Each run begins with a rough one in PBEsol, which in a charged cell gives a BRMIX warning, as it starts from neutral atoms. Every run is a single point at a structure that r²SCAN relaxed in our DFT code, in a cell that a learned potential had quenched. A defect's structure is a minimum from a search about one site. It needn't be the lowest there, nor its charge the stable one. The cell has one defect for about 100 O, and a uniform background cancels any charge. Its O are matched to the perfect film's by the least movement, which also names any vacant site, and a distance from the defect is from the nearest of that site and its H. r²SCAN and LAK are meta-GGAs, and HSE06 is a screened hybrid. A quadrupole coupling, as NMR sees it, is C_Q = eQV_zz/h, where V_zz is the largest principal value in size of the electric field gradient at the nucleus, with the atoms at rest and no spin. η is that tensor's asymmetry, from 0 to 1, and near 1 the sign of C_Q means little. Q is 2.85783 for ²H, −25.58 for ¹⁷O, 772 for ¹¹⁵In, 107 for ⁷¹Ga and 122 for ⁶⁷Zn, in mb (Pyykkö, Mol. Phys. 116, 1328, 2018), the last good to 8%. The cores are frozen, so their polarisation is left out. The atoms described are any H, any hydroxyl's O, the nearest metal to any H on metal and, where electrons are trapped, the nearby metal or pair of metals whose spheres gain most s electrons in r²SCAN. Beside an H, those must also match the metals that hold the electrons in our DFT code. If that leaves no O or no metal, the most changed one is added, which is that within 4 Å whose 1s level the defect moves most, up or down. In, Ga and Zn count as bonded to O within 2.65, 2.35 and 2.5 Å, and to H within 2.45, 2.2 and 2.25, and H to O within 1.3.", "film's_making": "The film is modelled by 8 cubic, periodic and stoichiometric cells of 174 atoms, with no surface and no hydrogen of their own. A learned potential cooled each from a melt, at 10 K/ps from 1,900 to 700 K, at no pressure. r²SCAN relaxed the cells to zero pressure, though a cube keeps a shear stress of about 1 GPa, and aged them: it put a vacancy (neutral, and +2) or a proton at each O, or a hydride beside each metal atom, relaxed, undid that and relaxed again, and kept any form that was over 0.04 eV lower with no O–O or metal–metal bond. A wider search can still find lower ones. A sputtered or ALD film isn't made so, and its structure may differ.", "known_errors": "Against PySCF's r²SCAN with all electrons in 11 small molecules, the gradients at In, Ga and Zn were on average 10 to 12% too small with the usual potentials, and 2 to 4% with semicore ones, which free the next s and p shells. With either they were about 4% too small at O, and 3% too large at H. In four cells of amorphous InGaZnO₄, semicore potentials raised In's by 10%, Ga's by 9% and Zn's by 4%. No value here is corrected for that. In five defects' cells with the usual potentials, a cutoff of 600 eV or four k-points moved an element's in r²SCAN by under 1% on average. No larger cell was tried, and no second code has repeated a film.", "lab_check": "Against seven measured couplings of Zn, Ga and O in crystalline oxides and hydroxides, r²SCAN's median miss was 20%, which misses our bar of 15%, LAK's 20% and HSE06's 18%. r²SCAN's were 20 to 26% too small at three Ga, 43% at the one Zn, and up to 17% too large at three O. With semicore potentials, which we tried afterwards, its median miss was 18%. We found none at In or H, or in a film.", "series": "Quadrupole couplings: oxygen vacancies in amorphous In–Ga–Zn oxide (In:Ga:Zn = 1:4:1)", "cell": {"name": "cell 2, site 75", "atoms_with_no_defect": "In12 Ga48 Zn12 O102", "side_Å": 12.82, "film's_density_g/cm³": 5.53}, "charge": "+2", "metals_about_the_vacant_site_in_the_perfect_film": "InGa2", "atoms_within_4_Å_of_the_defect_or_described_below,_by_their_numbers_in_this_cell,_xyz_in_Å": "the vacant site: 0.00 0.00 0.00; In 11: 0.14 1.25 -1.76; O 146: 1.96 0.05 -1.56; O 114: 1.07 2.40 -0.37; O 112: -2.17 0.53 1.44; Ga 27: -2.20 -1.23 0.98; Ga 46: 2.54 -1.10 -0.14; O 88: -0.79 -2.26 1.41; O 101: -2.57 -0.74 -0.79; O 148: 1.41 -2.52 -0.52; O 126: 3.05 0.47 0.72; In 6: -3.03 1.40 -0.27; O 98: -1.22 0.41 -3.17; Ga 55: 2.85 1.83 -0.66; O 124: -1.83 2.44 -1.64; Ga 54: -2.31 -1.04 -2.59; Ga 37: 0.40 -3.58 0.92; O 143: 1.24 -0.11 3.76; O 96: -1.26 3.24 1.99", "nuclei": [{"nucleus": "¹⁷O of atom 146", "is": "the most changed O within 4 Å", "neighbours_(and_how_many_O_each_metal_has)": "Ga at 1.92 Å (4 O), In at 2.15 Å (5 O), Ga at 2.18 Å (5 O), In at 2.19 Å (5 O)", "from_the_defect_Å": 2.5, "in_the_perfect_film": "Ga at 1.89 Å (4 O), In at 2.11 Å (5 O), Ga at 2.16 Å (5 O), In at 2.21 Å (6 O)", "moved_from_there_Å": 0.35, "in_the_perfect_film_in_r²SCAN": {"C_Q_MHz": 2.04, "η": 0.43}, "C_Q_MHz": {"r²SCAN": -3.56, "LAK": -3.38, "HSE06": -3.69}, "η": {"r²SCAN": 0.92, "LAK": 0.91, "HSE06": 0.92}}, {"nucleus": "¹¹⁵In of atom 11", "is": "the most changed metal within 4 Å", "neighbours": "O at 2.03, 2.09, 2.13, 2.19 and 2.30 Å; nearest metal Ga at 2.83 Å", "from_the_defect_Å": 2.17, "in_the_perfect_film": "O at 2.08, 2.13, 2.15, 2.21, 2.21 and 2.25 Å; nearest metal Ga at 2.82 Å", "moved_from_there_Å": 0.21, "in_the_perfect_film_in_r²SCAN": {"C_Q_MHz": 154, "η": 0.87}, "C_Q_MHz": {"r²SCAN": -307, "LAK": -303, "HSE06": -328}, "η": {"r²SCAN": 0.6, "LAK": 0.6, "HSE06": 0.59}}], "other_atoms_within_4_Å": {"columns": "the atom (and its neighbours), its distance from the defect in Å, C_Q in MHz in the perfect film in r²SCAN, the same here in r²SCAN, LAK and HSE06, and η here in r²SCAN", "rows": ["O 114 (In2Ga) 2.65 4.46 5.49 5.00 5.79 0.32", "O 112 (In2Ga) 2.66 5.28 4.31 3.82 4.60 0.29", "Ga 27 (4 O) 2.70 -15.3 -22.6 -22.6 -23.5 0.71", "Ga 46 (4 O) 2.77 -17.6 43.3 43.3 44.4 0.63", "O 88 (InGa2) 2.78 5.00 -4.60 -4.22 -4.83 0.52", "O 101 (InGa2) 2.79 4.54 -5.03 -4.65 -5.22 0.97", "O 148 (Ga3) 2.94 5.99 5.88 5.54 6.06 0.43", "O 126 (Ga3) 3.17 5.55 4.25 3.95 4.41 0.58", "In 6 (5 O) 3.34 -202 -193 -190 -204 0.84", "O 98 (In2Ga2) 3.42 1.68 1.57 1.49 1.60 0.83", "Ga 55 (5 O) 3.45 11.8 15.7 15.9 16.2 0.40", "O 124 (In2GaZn) 3.46 -3.52 -3.84 -3.68 -4.01 0.48", "Ga 54 (4 O) 3.62 13.4 14.3 14.3 14.8 0.80", "Ga 37 (5 O) 3.72 -14.4 -13.7 -13.8 -14.4 0.62", "O 143 (Ga2Zn) 3.96 3.95 -4.17 -3.96 -4.31 0.91", "O 96 (In2Ga) 4.00 4.70 4.47 4.13 4.77 0.75"]}, "run_times": ["r²SCAN ground state, with core levels and field gradients, in VASP, 2 runs (173 to 174 atoms): 726 to 918 s each on 16 vCPUs (AMD EPYC).", "LAK ground state, with core levels and field gradients, in VASP (173 atoms): 947 s on 16 vCPUs (AMD EPYC).", "HSE06 ground state, with core levels and field gradients, in VASP (173 atoms): 4,106 s on 16 vCPUs (Intel Xeon)."]}